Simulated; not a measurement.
{"formula": "ZrTaNi6", "space_group": "P-6m2", "property": "plasma frequency and Fermi velocity", "method": {"name": "r²SCAN", "program": "The DFT code and BoltzTraP2 26.3.1", "known_error": "In our tests on 28 metals, its plasma frequencies missed the measured ones by 13% in the median and were mostly too high, most of all in the magnets Fe and FeSn, at 1.7 and 2.6 times the measured."}, "notes": ["BoltzTraP2 interpolated the bands from 444 irreducible k-points. The sums over the Fermi surface are at 300 K, without spin–orbit coupling. The plasma frequency is Drude's, unscreened. All electrons are taken to have one mean free path λ, which isn't calculated. Correlations that make electrons heavier are left out."], "values": {"plasma_frequency_eV": 3.12, "rms_fermi_velocity_1e5_m_per_s": 3.39, "resistivity_times_mean_free_path_1e-16_ohm_m2": 18.9, "lowest_plasma_frequency_eV": 2.59, "highest_plasma_frequency_eV": 3.98, "resistivity_times_mean_free_path_along_best_axis_1e-16_ohm_m2": 9.96, "resistivity_times_mean_free_path_along_worst_axis_1e-16_ohm_m2": 34.5}, "structure": {"cell": {"a": 5.167, "c": 4.278}, "sites": [["Zr", "1a", 0, 0, 0], ["Ta", "1d", "1/3", "2/3", 0.5], ["Ni", "3j", 0.5044, 0.4956, 0], ["Ni", "3k", 0.8238, 0.1762, 0.5]], "relaxed_in": "r²SCAN", "starting_structure": "a calculated one, made by putting other elements into a structure from the Materials Project or the Crystallography Open Database and relaxing it with the learned potential PET-OMat"}, "ground_state": {"method": "r²SCAN", "program": "dft", "energy_above_hull_meV_per_atom": 11, "magnetic_order": "none"}, "notes_on_the_results": {"notes": ["The plasma frequency is 2.59 eV in the ab plane and 3.98 along c, with a root mean square of 3.12. On their own k-mesh, these sums have 0.40 states per eV and atom at the Fermi level.", "The resistivity times λ is 34.5 × 10⁻¹⁶ Ω m² in the ab plane and 9.96 along c, with a harmonic mean of 18.9."]}, "run_times": {"this_property": ["r²SCAN single point with band energies, 2 runs (8 atoms, 576 k-points): 16 s (bands at 168 k-points) and 18 s (bands at 72 k-points) on 4 vCPUs (AMD EPYC).", "r²SCAN single point with band energies, 3 runs (8 atoms, 576 k-points): from 16 s (bands at 320 k-points) to 20 s (bands at 444 k-points) on 16 vCPUs (AMD EPYC), summing to 54 s.", "BoltzTraP2, band interpolation and Boltzmann transport, 3 runs (8 atoms, 5 bands): from 5 s (72 irreducible k-points) to 5 s (444 irreducible k-points) on 4 vCPUs (AMD EPYC), summing to 15 s.", "Together these used 18 vCPU-minutes."]}}